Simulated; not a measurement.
{"formula": "BiNbO4", "space_group": "P-1", "property": "point defect", "of": {"defect": "Pb on Bi's site", "site": ["Bi", "2i", 0.2651, 0.1219, 0.6282]}, "method": {"name": "HSE06 supercell at one k-point, with the atoms held where r²SCAN left them after a search in PBEsol, and corrected for its size", "program": "VASP 6.6.1, with our DFT code for the band gap and the permittivities, and pydefect 0.10.1 for the correction", "known_error": "Only two deep acceptors' levels were checked, which were 0.06 and 0.13 eV deeper than measured."}, "notes": ["Spin–orbit coupling is left out, and could move a level in the 6p shell of Pb by half an eV or more, though hardly one in its 6s shell.", "Only the nearest neighbours are listed, so longer bonds may be left out.", "In such a compound of Bi and Nb, HSE06's gap may be too wide as well as too narrow, and the levels' depths err with it.", "The remaining notes are on the crystal's structure and ground state.", "A real form can lie above another if it is made at high pressure or temperature. DFT can also misrank two forms, as r²SCAN puts rutile above anatase, and hcp Co above bcc.", "With spin–orbit coupling a gap in r²SCAN is usually too narrow, so it needn't be nearer the real one than the gap without."], "caution": "The crystal's structure or ground state is in some doubt; see the notes after the results.", "values": {"host_band_gap_eV": 3.84, "stable_charges": [1, -1], "transition_levels": [{"charges": "+1/-1", "above_valence_band_eV": 0.9, "below_conduction_band_eV": 2.94}]}, "structure": {"cell": {"a": 5.543, "b": 7.651, "c": 7.973, "alpha": 77.79, "beta": 89.74, "gamma": 92.86}, "sites": [["Bi", "2i", 0.2169, 0.1667, 0.1264], ["Bi", "2i", 0.2651, 0.1219, 0.6282], ["Nb", "2i", 0.255, 0.6747, 0.1779], ["Nb", "2i", 0.2768, 0.6554, 0.6783], ["O", "2i", 0.0386, 0.8442, 0.6472], ["O", "2i", 0.0626, 0.4534, 0.7177], ["O", "2i", 0.0586, 0.894, 0.1765], ["O", "2i", 0.2011, 0.6704, 0.9515], ["O", "2i", 0.3434, 0.6808, 0.4472], ["O", "2i", 0.4209, 0.448, 0.2286], ["O", "2i", 0.4599, 0.1701, 0.8612], ["O", "2i", 0.4943, 0.104, 0.3219]], "relaxed_in": "r²SCAN", "starting_structure": "a measured one from the Crystallography Open Database"}, "ground_state": {"method": "r²SCAN", "program": "our DFT code", "energy_above_hull_meV_per_atom": 8, "magnetic_order": "none"}, "notes_on_the_results": {"notes": ["Charges from +1 to −1 were calculated, in a supercell of 72 atoms whose images lie 9.7 Å apart. There, at one mean-value k-point, away from Γ, VASP relaxed ten defect structures with PBEsol, and then, with r²SCAN, the best at each charge that the defect held. A relaxation stops, often at its first step in the second functional, once it is predicted to gain under 4 meV more in the first or 8 meV in the second, and that gain is counted. One that runs out of steps may have up to 50 meV left. The size correction (after Kumagai and Oba) uses a static permittivity of 23 to 68 by axis. Of two sites it is on the one that is lowest at a charge of −1, by 0.01 eV in PBEsol. Its other charges were started only there, and on another site its levels may differ.", "VASP then ran HSE06 on four of the defect's structures and on the perfect cell, with the atoms held. Those are the states that were stable in r²SCAN or might become so, and the hybrid hasn't tested any other charge. The valence-band top is the perfect cell's highest level, moved by r²SCAN's step from its k-point to the true top, and the gap of 3.8 eV is HSE06's by our DFT code. These values leave out spin–orbit coupling, which narrows the ground state's gap by 0.11 eV.", "As the Fermi level rises through the gap, the defect's charge goes from +1 to −1. (+1/−1) lies 0.90 eV above the valence-band top and 2.94 eV below the conduction-band bottom. It takes more than one electron at once (negative U), and there the charge 0 lies 0.22 eV higher.", "Counting from the valence-band top, the study from r²SCAN's energies, in the same gap, has (+1/−1) at 0.96 eV.", "At a charge of −1, it has 7 O at 2.37 to 2.82 Å, where Bi had 7 O at 2.21 to 2.78 Å. At a charge of +1, it has 7 O at 2.18 to 2.61 Å, where Bi had 6 O at 2.21 to 2.78 Å.", "The remaining notes are on the crystal's structure and ground state.", "The crystal lies 8 meV per atom above another structure of this formula, a measured one (COD 1532718) in space group Pnna.", "Without spin–orbit coupling, a wide gap in r²SCAN of an oxide of Bi is typically within about 10% of the measured edge of absorption."]}, "run_times": {"this_property": ["Our DFT code, r²SCAN single point (24 atoms, 30 k-points): 16 s on 4 vCPUs (AMD EPYC).", "Our DFT code, HSE06 single point with band energies (24 atoms, 18 k-points, bands at 1 k-point): 85 s on 16 vCPUs (AMD EPYC).", "Our DFT code, r²SCAN single point with band energies (24 atoms, 64 k-points, bands at 4 k-points): 11 s on 16 vCPUs (AMD EPYC).", "Our DFT code, r²SCAN DFPT Γ-point phonons, permittivity and Born charges with their ground state (24 atoms, 30 k-points, further k-points of its own for the field's response): 92 s on 16 vCPUs (AMD EPYC).", "pydefect, finite-size charge corrections, 18 runs: 2 to 5 s each on 4 vCPUs, summing to 54 s.", "Its runs, timed or not, include those on the perfect crystal, and the semilocal search for the defect's structures."]}}